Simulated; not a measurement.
{"formula": "Tl2CrPu3O12", "space_group": "C2/m", "property": "Bader charges", "method": {"name": "r²SCAN+U (U = 1 eV on Cr and 1 eV on Pu), with Bader's analysis of the density", "program": "our DFT code", "known_error": "In our tests on over 100 crystals, our DFT code's and VASP's mean charges of an element differed by 0.01 e in the median, and by about 0.3 e at most, in perchlorates, where our DFT code's match a calculation with all the electrons."}, "notes": ["Sites are numbered by element in the order of the structure's list, and are given only where an element's atoms differ by 0.05 e or more.", "A Bader charge is not an oxidation state: in a salt it's usually smaller, and in an alloy it also counts how the atoms share the space.", "Our own script averages the atoms' charges, and gives any maximum of the density on a bond between two like atoms of a non-metal or metalloid to those atoms.", "The values leave out spin–orbit coupling.", "The remaining notes are on the crystal's structure and ground state.", "In our tests on oxides, the gap in r²SCAN with a U missed measured ones by 0.5 eV on average, and was about as often too wide as too narrow.", "With spin–orbit coupling a gap in r²SCAN+U is usually too narrow, so it needn't be nearer the real one than the gap without.", "r²SCAN+U can choose the wrong magnetic order, or give one to a crystal that really has none.", "With a U, an order of the d orbitals can distort a crystal far more than it really does."], "caution": "The crystal's structure or ground state is in some doubt; see the notes after the results.", "structure": {"cell": {"a": 12.221, "b": 7.784, "c": 7.23, "beta": 125.85}, "sites": [["Tl", "4i", 0.3647, 0, 0.1327], ["Cr", "2a", 0, 0, 0], ["Pu", "2c", 0, 0, 0.5], ["Pu", "4f", 0.25, 0.25, 0.5], ["O", "4i", 0.0701, 0, 0.8102], ["O", "4i", 0.2233, 0, 0.608], ["O", "8j", 0.0939, 0.2943, 0.4796], ["O", "8j", 0.1374, 0.1753, 0.1779]], "relaxed_in": "r²SCAN+U (U = 1 eV on Cr and 1 eV on Pu)", "starting_structure": "a calculated one from the Alexandria database"}, "values": {"mean_charges_e": {"Tl": 0.87, "Cr": 1.97, "Pu": 2.7, "O": -0.98}, "charges_of_unlike_sites_e": {"Pu1": 2.57, "Pu2": 2.76, "O1": -0.98, "O2": -1.11, "O3": -0.91, "O4": -0.99}, "mean_basin_volumes_Å3": {"Tl": 31.2, "Cr": 7.6, "Pu": 13.9, "O": 13.9}}, "ground_state": {"method": "r²SCAN+U", "program": "our DFT code", "energy_above_hull_meV_per_atom": 213, "magnetic_order": "ferromagnetic"}, "notes_on_the_results": {"notes": ["The remaining notes are on the crystal's structure and ground state.", "The crystal's relaxation moved far from the starting structure.", "The crystal's relaxation began in space group R-3m with 18 atoms in the primitive cell, and didn't keep that symmetry.", "The ground state's moments on plutonium are the spins alone, without the orbital moments that spin–orbit coupling brings. The real moments on plutonium, and their order, may be quite different, or they may vanish."]}, "run_times": {"this_property": ["Our DFT code, r²SCAN+U single point with Bader charges (18 atoms, 144 k-points, spin-polarised): 40 s on 16 vCPUs (Intel Xeon)."]}}